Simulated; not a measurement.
{"formula": "YAu3", "space_group": "Fm-3m", "property": "plasma frequency and Fermi velocity", "method": {"name": "r²SCAN", "program": "The DFT code and BoltzTraP2 26.3.1", "known_error": "In our tests on 28 metals, its plasma frequencies missed the measured ones by 13% in the median and were mostly too high, most of all in the magnets Fe and FeSn, at 1.7 and 2.6 times the measured."}, "notes": ["BoltzTraP2 interpolated the bands from 220 irreducible k-points. The sums over the Fermi surface are at 300 K, without spin–orbit coupling. The plasma frequency is Drude's, unscreened. All electrons are taken to have one mean free path λ, which isn't calculated. Correlations that make electrons heavier are left out."], "values": {"plasma_frequency_eV": 6.56, "rms_fermi_velocity_1e5_m_per_s": 8.44, "resistivity_times_mean_free_path_1e-16_ohm_m2": 10.8}, "structure": {"cell": {"a": 6.847}, "sites": [["Y", "4a", 0, 0, 0], ["Au", "4b", 0.5, 0.5, 0.5], ["Au", "8c", 0.25, 0.25, 0.25]], "relaxed_in": "r²SCAN", "starting_structure": "a guess, made by putting other elements into another crystal's structure, and relaxing or resizing it with learned potentials"}, "ground_state": {"method": "r²SCAN", "program": "dft", "energy_above_hull_meV_per_atom": 55, "magnetic_order": "none"}, "notes_on_the_results": {"notes": ["On their own k-mesh, these sums have 0.46 states per eV and atom at the Fermi level.", "The remaining notes are on the crystal's structure and ground state.", "The crystal lies 55 meV per atom above another structure of this formula, one from the Materials Project in space group Pmmn."]}, "run_times": {"this_property": ["r²SCAN single point with band energies, 5 runs (4 atoms, 8×8×8 k-mesh): from 7 s (bands at 45 k-points) to 18 s (bands at 320 k-points) on 4 vCPUs, summing to 50 s.", "BoltzTraP2, band interpolation and Boltzmann transport, 3 runs (4 atoms, 4 bands): from 9 s (45 irreducible k-points) to 10 s (220 irreducible k-points) on 4 vCPUs (Intel Xeon), summing to 28 s.", "Together these used 5.2 vCPU-minutes."]}}